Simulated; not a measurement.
{"formula": "MnZrSe4", "space_group": "P2/m", "property": "band gap", "method": {"name": "HSE06, without phonons or spin–orbit coupling", "program": "dft", "known_error": "In our tests on 44 magnetic insulators of 3d metals, HSE06 missed the measured gap, mostly an edge of absorption, by 0.7 eV on average, and was usually too wide."}, "notes": ["Whether the gap is direct is judged in the zone of the magnetic cell, which is twice as large as the crystal's primitive cell and folds its bands.", "HSE06 can hold up moments and open a false gap in a compound that is really a metal, as many with one d electron or a mixed valence are.", "The remaining notes are on the crystal's structure and ground state.", "r²SCAN+rVV10 can give a metal moments that are too large, or that the real one lacks, and can choose the wrong order."], "caution": "The crystal's structure or ground state is in some doubt; see the notes after the results.", "values": {"band_gap_eV": 0.15, "gap_type": "indirect", "least_direct_gap_eV": 0.46}, "structure": {"cell": {"a": 6.282, "b": 3.687, "c": 6.054, "beta": 90.74}, "sites": [["Mn", "1a", 0, 0, 0], ["Zr", "1e", 0.5, 0.5, 0], ["Se", "2m", 0.315, 0, 0.7414], ["Se", "2n", 0.1468, 0.5, 0.2411]], "relaxed_in": "r²SCAN+rVV10", "starting_structure": "a calculated one from the Alexandria database"}, "ground_state": {"method": "r²SCAN+rVV10", "program": "dft", "energy_above_hull_meV_per_atom": 79, "band_gap_eV": 0.0, "magnetic_order": "antiferromagnetic", "kind_of_order_is_decided_in_this_method": false}, "notes_on_the_results": {"notes": ["The remaining notes are on the crystal's structure and ground state.", "The magnetic order is undecided, since the lowest states are too close to rank with confidence.", "The ground state's bands, in r²SCAN+rVV10, touch or overlap only slightly, and that functional can close a real gap."]}, "run_times": {"this_property": ["HSE06 single point with band energies, 2 runs (12 atoms, 70 k-points, spin-polarised): 96 s (bands at 8 k-points) and 97 s (bands at 5 k-points) on 16 vCPUs (AMD EPYC).", "HSE06 single point with band energies (12 atoms, 70 k-points, bands at 8 k-points, spin-polarised): 71 s on 32 vCPUs (AMD EPYC).", "PBEsol+U single point, 2 runs (12 atoms, 8 k-points, spin-polarised): 8 to 14 s each on 4 vCPUs.", "PBEsol+U search for the lowest filling of the orbitals (12 atoms, 8 k-points, spin-polarised, light settings): 20 s on 4 vCPUs (Intel Xeon).", "Together these used 92 vCPU-minutes."]}}